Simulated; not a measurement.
{"material": "A free film of monoclinic (P2₁/c) ZrO2 with (-111) faces, 5 layers of cations thick, at its crystal's own lattice, with 1 × (NH3 taken up) on each face of the cell", "series": ["A free film of monoclinic (P2₁/c) ZrO2 with (-111) faces, 5 layers of cations thick, at its crystal's own lattice, with both faces ended alike. What changes is the ending.", "A free film of a compound in the phase monoclinic (P2₁/c) with (-111) faces, 5 layers of cations thick, at its crystal's own lattice, with 1 × (NH3 taken up) on each face of the cell. What changes is the compound.", "A free film of monoclinic (P2₁/c) ZrO2 with (-111) faces, 5 layers of cations thick, at its crystal's own lattice, with n × (NH3 taken up) on each face of the cell. What changes is the number n.", "A free film of ZrO2 with faces that come from the fluorite cube's {111}, 5 layers of cations thick, at its crystal's own lattice, with 1 × (NH3 taken up) on each face of the cell. What changes is the phase and its face."], "method": "Plane-wave PAW DFT in VASP 6.6.1, with static nuclei and a 600 eV cutoff, on a neutral periodic film of Zr20O40H6N2 with 14 Å of vacuum and a dipole correction. It was cut from the crystal's r²SCAN+rVV10 structure (indexed on a cell of 5.130, 5.234 and 5.291 Å at 90.0°, 99.1° and 90.0°), with a face of 6.760 × 7.328 Å at 63.6°. Energies are on a 1×2 k-mesh that is shifted off Γ. Levels are on a 2×2 one with Γ, which can miss a band's edge, and so are HSE06's energies, as differences from r²SCAN+rVV10's. One-shot HSE06 is HSE06's energy and levels on r²SCAN+rVV10's orbitals, without self-consistency. There is no vibrational energy, substrate or electrode. The learned potential PET-MAD, with an electrostatic term of ours, relaxed 483 arrangements of a face on 1 cut of the crystal, with the inside held, and then 47 whole films. With its steps, r²SCAN+rVV10 relaxed 4 structures, and this is the lowest that keeps the phase. The others ended +0.23, +0.23 and +0.45 eV from it. No larger cell was searched, and no other phase unless the film fell into it. Every atom was free, with no symmetry. The other functionals' values are single points on that structure and on its crystal's. By our own marks, a film keeps its phase if at most a twentieth of its middle layers' bonds break, as few are new, and as vectors they lie within 0.42 Å of the crystal's on average. A bond that moves by over 1.2 Å counts as broken.", "known_errors": ["r²SCAN+rVV10's adsorption energies of water, with no vibrations, against 10 heats measured on oxides' powders: 39% off on average (our mark is 25%), and 10 are too large in size; the changes between them are 59% off (mark 50%), and 26 of 33 go the right way. This missed our marks.", "r²SCAN+rVV10's adsorption energies of water and ammonia, with no vibrations, against 6 from thermal desorption off single faces of TiO2 and MgO: 24% off on average (our mark is 25%), and 5 are too large in size; the changes between them are 40% off (mark 50%), and 6 of 6 go the right way. This met our marks.", "r²SCAN+rVV10's surface energies with water, against 7 measured on powders: 62% off on average (our mark is 25%), and 0 are too large in size; the changes between them are 92% off (mark 50%), and 13 of 17 go the right way. This missed our marks.", "The crystals' ionisation energies in HSE06, one-shot or self-consistent, against 9 from photoemission on oxides and GaN: 7% off on average (our mark is 10%), and 3 are too large in size; the changes between them are 71% off (mark 50%), and 24 of 27 go the right way. This missed our marks.", "A search with twice the effort, from another seed, found a lower form, by over 0.02 J/m², in 3 of 34 films with an ending or moved ions that keep their phase. The largest gain was 0.09 J/m², or 8% of their mean surface energy.", "The records give the forms so found, but a film with no such start may have missed as much.", "With hydrogen on the faces, the levels depend on which of several nearly tied arrangements is lowest. In 33 of our first 94 watered films with several forms, those within 0.1 eV of each other differed by over 0.5 eV in the vacuum's step, and by up to 1.9 eV, or 30% of an ionisation energy.", "In PBEsol, Quantum ESPRESSO's energies for each area differ from VASP's by 1.1% on average, in 82 of our bare films.", "On average over the 319 of our bare ZrO2 films that had both, one-shot HSE06 differs from self-consistent HSE06 by 0.2% in the energy for each area, +0.05 eV (+0.6%) in the ionisation energy and +0.12 eV (+2.4%) in the gap."], "thickness_at_the_crystal's_density_nm": 1.58, "r²SCAN+rVV10_phase": "Of the 50 bonds that its middle has as cut, it has broken 0, and it has made 0 new. As vectors they lie 0.02 Å from the crystal's. The coordination there is 6.7. So it keeps its phase.", "energies": {"about": "The film's energy over that of its crystal and the gases, for the area of its two faces, so it's their mean. The cell takes up 2 NH3, as free molecules at 0 K.", "surface_energy_J_per_m2": {"r²SCAN+rVV10": 0.902, "r²SCAN": 0.738, "PBEsol": 0.68, "LDA": 0.779, "one-shot HSE06": 0.698, "spread_as_percent_of_the_main_value": 25}, "the_compound's_usual_phase": "monoclinic (P2₁/c)", "the_film's_energy_over_that_phase's_crystal_and_the_gases_meV_per_cation": {"r²SCAN+rVV10": 249.8, "r²SCAN": 204.3, "PBEsol": 188.5, "LDA": 215.7, "one-shot HSE06": 193.5}, "coverage": "2.25 × (NH3 taken up) per nm²", "energy_of_the_change_from_the_bare_film_eV": {"for": "each (NH3 taken up)", "r²SCAN+rVV10": -1.277, "r²SCAN": -1.115, "PBEsol": -1.113, "LDA": -1.426, "one-shot HSE06": -0.956, "methods_agree_on_the_sign": "yes"}}, "r²SCAN+rVV10_stress": {"about": "The film's stress beyond its crystal's, as the mean of its two faces. It's positive where a face would shrink, and x is along the cell's first axis.", "surface_stress_N_per_m": {"xx": 3.83, "yy": 2.36, "xy": 0.36}}, "levels_eV": {"the_top's_vacuum_over_the_bottom's": {"r²SCAN+rVV10": 0.0, "r²SCAN": 0.0, "PBEsol": 0.0, "LDA": 0.0}, "about_the_edges": "Against the vacuum beside each face. The film's own edges are its last filled and first empty levels, wherever in the film they lie. The crystal's edges are those of the bulk, placed by the mean potential at the middle layers' cations, so they leave out surface states and confinement.", "the_film's_own_edges": {"r²SCAN+rVV10": {"top": {"ionisation_energy": 5.53, "electron_affinity": 1.43}, "bottom": {"ionisation_energy": 5.53, "electron_affinity": 1.43}, "gap": 4.1}, "one-shot HSE06": {"top": {"ionisation_energy": 6.28, "electron_affinity": 0.99}, "bottom": {"ionisation_energy": 6.28, "electron_affinity": 0.99}, "gap": 5.29}}, "the_crystal's_edges": {"r²SCAN+rVV10": {"top": {"ionisation_energy": 5.68, "electron_affinity": 1.53}, "bottom": {"ionisation_energy": 5.68, "electron_affinity": 1.54}, "gap": 4.15}, "one-shot HSE06": {"top": {"ionisation_energy": 6.41, "electron_affinity": 1.1}, "bottom": {"ionisation_energy": 6.41, "electron_affinity": 1.1}, "gap": 5.31}}, "change_in_the_crystal's_ionisation_energy_from_the_bare_film_as_the_faces'_mean": {"r²SCAN+rVV10": -1.48, "one-shot HSE06": -1.48, "methods_agree_on_the_sign": "yes"}}, "r²SCAN+rVV10_structure": {"about": "Coordinations are Hoppe's effective ones, with their weighted bond lengths. An anion's charge is Bader's, with its hydrogens'. A face's anions are those down to 1.2 Å under its outer layer of cations.", "space_group_within_0.05_A": "P-1", "its_cut_leaves_two_like_faces": true, "the_crystal": {"coordination": 6.7, "bond_A": 2.143, "bader_charge_e": 2.68, "anions": ["4 O on 3 cations at 2.10 Å, -1.31 e", "4 O on 4 cations at 2.21 Å, -1.36 e"]}, "layers_of_cations_from_the_top": {"coordination": [6.1, 6.8, 6.7, 6.8, 6.1], "bond_A": [2.141, 2.144, 2.144, 2.145, 2.141], "bader_charge_e": [2.64, 2.68, 2.68, 2.68, 2.64]}, "spacings_between_them_A": [3.167, 3.157, 3.157, 3.167], "their_changes_from_the_crystal's_percent": [0.2, -0.1, -0.1, 0.2], "each_face's_anions_and_any_foreign_ones_inside": {"top": ["1 NH3 on 1 cation at 2.39 Å, +0.06 e", "1 O on 2 cations at 2.02 Å, -1.26 e", "4 O on 3 cations at 2.16 Å, -1.34 e", "2 O on 4 cations at 2.20 Å, -1.36 e"], "bottom": ["1 NH3 on 1 cation at 2.39 Å, +0.06 e", "1 O on 2 cations at 2.02 Å, -1.26 e", "4 O on 3 cations at 2.16 Å, -1.34 e", "2 O on 4 cations at 2.20 Å, -1.36 e"]}, "cell_A": [[6.76, 0.0, 0.0], [3.255, 6.566, 0.0], [0.0, 0.0, 32.7]], "fractional_positions": {"H": "0.9170 0.7466 0.7861; 0.1633 0.7371 0.7802; 0.9396 0.9338 0.7618; 0.7781 0.9614 0.2384; 0.5544 0.1577 0.2199; 0.8006 0.1482 0.2139", "N": "0.0142 0.7791 0.7668; 0.7035 0.1161 0.2333", "O": "0.7769 0.2111 0.7311; 0.1482 0.3560 0.7183; 0.6629 0.8797 0.7149; 0.3825 0.5427 0.7064; 0.1098 0.9025 0.6901; 0.7920 0.5482 0.6726; 0.3422 0.0755 0.6646; 0.6862 0.2166 0.6540; 0.0958 0.6017 0.6360; 0.4504 0.7232 0.6232; 0.0004 0.2485 0.6169; 0.6898 0.8975 0.6047; 0.4091 0.2712 0.5872; 0.0971 0.9174 0.5765; 0.6528 0.4445 0.5699; 0.0093 0.5708 0.5586; 0.4026 0.9579 0.5381; 0.7555 0.0899 0.5265; 0.3126 0.6137 0.5200; 0.9974 0.2623 0.5083; 0.7199 0.6339 0.4916; 0.4046 0.2825 0.4799; 0.9616 0.8063 0.4735; 0.3144 0.9383 0.4618; 0.7079 0.3253 0.4414; 0.0644 0.4518 0.4300; 0.6200 0.9789 0.4235; 0.3080 0.6251 0.4128; 0.0272 0.9988 0.3952; 0.7169 0.6477 0.3831; 0.2667 0.1731 0.3767; 0.6212 0.2948 0.3639; 0.0315 0.6791 0.3460; 0.3754 0.8204 0.3353; 0.9255 0.3478 0.3273; 0.6079 0.9934 0.3100; 0.3352 0.3531 0.2936; 0.0549 0.0161 0.2850; 0.5694 0.5400 0.2816; 0.9408 0.6848 0.2689", "Zr": "0.5096 0.2168 0.7029; 0.0235 0.6595 0.6985; 0.4635 0.7673 0.6861; 0.9780 0.2174 0.6860; 0.8137 0.5830 0.6072; 0.3286 0.0388 0.5994; 0.7685 0.1338 0.5934; 0.2925 0.5820 0.5861; 0.1174 0.9498 0.5102; 0.6403 0.3985 0.5027; 0.0771 0.4977 0.4973; 0.5997 0.9464 0.4897; 0.4245 0.3145 0.4139; 0.9485 0.7626 0.4066; 0.3884 0.8575 0.4006; 0.9033 0.3135 0.3928; 0.7399 0.6785 0.3139; 0.2542 0.1286 0.3139; 0.6940 0.2366 0.3015; 0.2083 0.6790 0.2971"}}, "run_times": ["a crystal's r²SCAN+rVV10 relaxation in VASP, with steps from PET-MAD (12 atoms): 274 s on 16 vCPUs (AMD EPYC).", "a search of the faces with the learned potential PET-MAD, 5 runs (60 to 68 atoms): 151 to 440 s each on 16 vCPUs (AMD EPYC, Intel Xeon).", "a film's r²SCAN+rVV10 relaxation in VASP, with steps from PET-MAD, 5 runs (60 to 68 atoms): 602 to 1,689 s each on 16 vCPUs (AMD EPYC, Intel Xeon).", "relaxations with the learned potential PET-MAD, 2 runs (60 to 68 atoms): 35 to 57 s each on 8 vCPUs (AMD EPYC, Intel Xeon).", "a film's single points in VASP, in r²SCAN+rVV10, r²SCAN, PBEsol and the LDA, with Bader's charges by critic2, 2 runs (60 to 68 atoms): 1,135 to 1,693 s each on 16 vCPUs (AMD EPYC).", "a film's one-shot HSE06 single point in VASP, after one in r²SCAN+rVV10 (68 atoms): 1,250 s on 32 vCPUs (AMD EPYC).", "a crystal's single points in VASP, in r²SCAN+rVV10, r²SCAN, PBEsol and the LDA, with Bader's charges by critic2 (12 atoms): 253 s on 8 vCPUs (AMD EPYC).", "a crystal's one-shot HSE06 single point in VASP, after one in r²SCAN+rVV10, 2 runs (12 atoms): 197 to 276 s each on 8 vCPUs (AMD EPYC).", "a crystal's single points in VASP, in r²SCAN+rVV10, r²SCAN, PBEsol and the LDA, with Bader's charges by critic2 (12 atoms): 179 s on 16 vCPUs (AMD EPYC).", "a film's one-shot HSE06 single point in VASP, after one in r²SCAN+rVV10 (60 atoms): 1,290 s on 16 vCPUs (AMD EPYC).", "a molecule's r²SCAN+rVV10 relaxation in VASP, and its single points in the other functionals (4 atoms): 344 s on 16 vCPUs (Intel Xeon)."]}